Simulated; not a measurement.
{"series": "CCCHCHO*, on the clean faces of conductors", "what_changes": "the face", "about": "These values are gathered from the members' own records, and the series may have further members that aren't given here. A pair of members is compared in the methods that have both. The methods disagree on it if two put it in opposite orders, each by more than any stated margin, and it's otherwise too close to tell if one is within that margin. Signs are counted likewise. A percentage is null where the mean size is within the margin. Agreement between methods doesn't show that they're right.", "quantities": [{"quantity": "the energy of 4 CH4(g) + H2O(g) → CCCHCHO* + 8 H2(g), in eV", "methods_and_checks": ["Plane-wave PAW DFT. rev-vdW-DF2 made the structures and vibrations, from starts that learned potentials proposed, and r²SCAN+rVV10, optB88-vdW and RPBE are single points on those structures. optB88-vdW is close kin to rev-vdW-DF2, so their agreement shows little, and RPBE has no dispersion, so it binds large fragments too weakly. A star marks what is adsorbed. Each fragment is alone in its cell on a clean face, where a film that grows is crowded and rough. Energies are electronic, with no zero-point energy unless they say so. Against 9 binding energies of H, O and small molecules on Ru, Rh and Ir, derived from measurements, the mean absolute error was 0.33 eV (29% of the mean size) in rev-vdW-DF2, 0.49 (43%) in r²SCAN+rVV10, 0.33 (29%) in optB88-vdW and 0.29 (25%) in RPBE. In rev-vdW-DF2, all of them were too strong. RPBE's error is mostly that of NH₃ and two alkanes, which it binds too weakly or not at all. In rev-vdW-DF2, 7 differences between them of over 0.2 eV (0.61 on average) were 25% off, and 100% had the right sign. So rev-vdW-DF2 missed our pass mark (0.2 eV and 25%, with differences under 50% off and 85% right in sign). Trends between faces are barely tested. No measured case had a halogen, a precursor or a large ligand, or was on Mo or a compound."], "members": [{"member": "Cu(111)", "rev-vdW-DF2": 6.57, "r²SCAN+rVV10": 6.87, "optB88-vdW": 6.42, "RPBE": 8.01}, {"member": "Ir(100)", "rev-vdW-DF2": 4.17, "r²SCAN+rVV10": 4.56, "optB88-vdW": 4.27, "RPBE": 5.91}, {"member": "Rh(100)", "rev-vdW-DF2": 4.27, "r²SCAN+rVV10": 4.61, "optB88-vdW": 4.33, "RPBE": 6.02}], "agreement": {"margin": 0.05, "all methods but RPBE": {"on_each_member's_sign": {"agree": 3, "disagree": 0}, "on_each_pair's_order": {"agree": 2, "disagree": 0, "too_close_to_tell": 1}}, "all methods": {"on_each_member's_sign": {"agree": 3, "disagree": 0}, "on_each_pair's_order": {"agree": 2, "disagree": 0, "too_close_to_tell": 1}}, "r²SCAN+rVV10 against rev-vdW-DF2": {"on_each_member's_sign": {"agree": 3, "disagree": 0}, "on_each_pair's_order": {"agree": 2, "disagree": 0, "too_close_to_tell": 1}, "mean_difference": 0.343, "mean_absolute_difference_as_percent_of_the_mean_size": 6.9, "mean_absolute_difference_in_changes_between_members_as_percent_of_their_mean_size": 3.7}, "optB88-vdW against rev-vdW-DF2": {"on_each_member's_sign": {"agree": 3, "disagree": 0}, "on_each_pair's_order": {"agree": 3, "disagree": 0}, "mean_difference": 0.00333, "mean_absolute_difference_as_percent_of_the_mean_size": 2.1, "mean_absolute_difference_in_changes_between_members_as_percent_of_their_mean_size": 10.4}, "RPBE against rev-vdW-DF2": {"on_each_member's_sign": {"agree": 3, "disagree": 0}, "on_each_pair's_order": {"agree": 3, "disagree": 0}, "mean_difference": 1.64, "mean_absolute_difference_as_percent_of_the_mean_size": 32.8, "mean_absolute_difference_in_changes_between_members_as_percent_of_their_mean_size": 12.9}}}]}